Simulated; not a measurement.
{"step": "NH2NH* → NHNH* + H*", "face": "Pt(111)", "about": "Part of a network of reactions for the thermal atomic layer deposition of Pt on itself. The slab was cut from the crystal at rev-vdW-DF2's lattice (a = 3.954 Å), and is 6.8 Å thick, with its lowest 50% of atoms held. In rev-vdW-DF2's tests of this slab with Cl, CO and an adatom, a finer k-mesh than the energies' moved an energy of adsorption by up to 0.02 eV (1.5%), a wider cell (where the site was the same) by 0.03 eV (1.7%), and more held layers by 0.04 eV (2.7%), where the percentages are of those energies' mean size.", "method": "Plane-wave PAW DFT in our DFT code. rev-vdW-DF2 made the structures and vibrations, from starts that learned potentials proposed, and r²SCAN+rVV10, optB88-vdW and RPBE are single points on those structures. optB88-vdW is close kin to rev-vdW-DF2, so their agreement shows little, and RPBE has no dispersion, so it binds large fragments too weakly. A star marks what is adsorbed. Each fragment is alone in its cell on a clean face, where a film that grows is crowded and rough. Energies are electronic, with no zero-point energy unless they say so. The slab is Pt76, with its lowest 38 atoms held, in a cell of 1.29 nm² by 25 Å, with a dipole correction. Its k-mesh is 2×2 shifted for structures and 3×3 shifted for energies, which are extrapolated from a Gaussian smearing of 0.2 eV. Each energy had a search for lower electronic states. rev-vdW-DF2's also tested for a magnet, and the other methods have spin only where it found one. Wavenumbers are with the slab held still, so by the reduced mass the stretch of a bond to one of its atoms is too low, by up to about half where that atom is much the lighter. Reactants and products are each at their lowest found, and apart, from runs that aren't among those timed here. Atoms count as bonded within 1.22 times the sum of their covalent radii plus 0.1 Å, and hollows of different stacking aren't told apart.", "search": "The learned potential PET-MAD began 18 scans and 40 guesses with the bonds half made, and refined the lowest, which it also tried at 24 other places. Another learned potential climbed from 32 copies of the lowest tops. DFT tried 2 of the lowest paths, and a lower one may exist. Moves between sites and conformers are taken to be faster than the step. One calculator jumped between all these structures, which is the likely cause of any warning on its trajectory's energy.", "known_errors": ["Against 15 barriers of small molecules on Ru, Rh, Ir and NiAl, derived from measurements (three are those of functionals that match molecular beams, one of them RPBE), the mean absolute error was 0.41 eV (46% of the mean size) in rev-vdW-DF2, 0.50 (55%) in r²SCAN+rVV10, 0.35 (39%) in optB88-vdW and 0.16 (18%) in RPBE. On average rev-vdW-DF2 put the 7 from the gas 0.56 eV (77%) too low, the 5 splittings on the surface 0.29 eV (31%) too low and the 3 recombinations 0.28 eV (22%) too high. In rev-vdW-DF2, 29 differences between them of over 0.2 eV (0.87 on average) were 58% off, and 86% had the right sign. So rev-vdW-DF2 missed our pass mark (0.2 eV and 25%, with differences under 50% off and 85% right in sign). RPBE met it. Trends between faces are barely tested. No measured case had a halogen, a precursor or a large ligand, or was on Mo or a silicide.", "A random 162 steps were searched again on PET-MAD alone, about three times as hard and from another seed. In rev-vdW-DF2 its top was over 0.1 eV lower (about 14% of a typical barrier) in 24, and that much higher in 11. Only 10 of the lower ones were converged saddles that lead to the products, and those were at most 0.5 eV lower.", "As a test of the program alone, VASP made r²SCAN+rVV10 single points on the same structures for 1099 steps of smaller fragments without spin. Its barriers differed from our DFT code's by a mean 0.004 eV (0.6% of their mean size), and by at most 0.03."], "outcome": "The top is a saddle that was converged on DFT's forces, with a negative curvature along its mode. DFT relaxations from its two sides gave the structures before and after it. Those could stop at 0.05 eV/Å, so either may be a shelf and no true minimum.", "top_above_the_reactants_eV": {"rev-vdW-DF2": 0.96, "r²SCAN+rVV10": 1.01, "optB88-vdW": 1.0, "RPBE": 1.01, "range": "0.05 eV, 5% of their mean size (0.05 eV without RPBE)"}, "reaction_energy_eV": {"rev-vdW-DF2": 0.38, "r²SCAN+rVV10": 0.35, "optB88-vdW": 0.43, "RPBE": 0.39, "range": "0.08 eV, 21% of their mean size (0.08 eV without RPBE)", "signs": "agree"}, "rates": {"about": "By transition-state theory, at kT/h over the highest in free energy of the top and the two sides, with no tunnelling, diffusion or count of equivalent paths. Where two fragments meet, a constant is per site, and is to be multiplied by both coverages. The adsorbate's atoms vibrate harmonically on a rigid slab, with imaginary modes and those under 50 cm⁻¹ raised to that, which understates the entropy of what is loosely bound.", "°C": [200, 300, 400], "forward": {"rev-vdW-DF2_zero_point_change_to_the_top_eV": -0.23, "rev-vdW-DF2_prefactor_over_the_top_at_300_°C_per_s": "8.7e+12", "log10_rate_constant_per_s": {"rev-vdW-DF2": [5.1, 6.6, 7.6], "r²SCAN+rVV10": [4.5, 6.1, 7.2], "optB88-vdW": [4.7, 6.2, 7.3], "RPBE": [4.6, 6.1, 7.2], "range": [0.6, 0.5, 0.4], "range_without_RPBE": [0.6, 0.5, 0.4]}}, "backward": {"rev-vdW-DF2_zero_point_change_to_the_top_eV": -0.01, "rev-vdW-DF2_prefactor_over_the_top_at_300_°C_per_s": "4.6e+12", "log10_rate_constant_per_s": {"rev-vdW-DF2": [6.5, 7.6, 8.4], "r²SCAN+rVV10": [5.7, 6.9, 7.8], "optB88-vdW": [6.7, 7.7, 8.5], "RPBE": [6.2, 7.3, 8.1], "range": [1.0, 0.8, 0.7], "range_without_RPBE": [1.0, 0.8, 0.7]}}}, "in_rev-vdW-DF2": {"apart": {"NH2NH*": "N to 2 Pt; N to 1 Pt", "H*": "H to 3 Pt", "NHNH*": "N to 2 Pt; N to 1 Pt"}, "along_the_path": {"before": {"eV_against_the_top_on_the_structures_mesh": -0.97, "parting_N3–H4_Å": 1.03, "bonded": "N to 2 Pt; N to 1 Pt"}, "top": {"eV_against_the_top_on_the_structures_mesh": 0.0, "parting_N3–H4_Å": 1.51, "bonded": "N to 2 Pt; N to 1 Pt; H to 1 Pt"}, "after": {"eV_against_the_top_on_the_structures_mesh": -0.52, "parting_N3–H4_Å": 3.05, "bonded": "N to 2 Pt; N to 1 Pt; H to 1 Pt"}}, "at_the_top": {"bonds_to_the_slab_Å": {"N1–Pt(s)": [2.08, 2.13], "N3–Pt(s)": [2.06], "H4–Pt(s)": [1.72]}, "own_bonds_Å": {"N1–H2": 1.03, "N1–N3": 1.4, "N3–H5": 1.03}, "bader_charge_e": -0.11, "bader_charges_e": {"N1": -0.56, "H2": 0.4, "N3": -0.55, "H4": 0.21, "H5": 0.39}, "work_function_eV": {"clean": 5.95, "with_it": 5.18}, "d_band_centre_of_the_bonded_atoms_when_clean_eV": -2.18, "largest_move_of_a_slab_atom_Å": 0.22, "wavenumbers_cm-1": "1079i 269 308 417 430 516 653 738 850 977 1101 1192 1322 3291 3323", "structure_Å": "N1 0.00 0.00 1.51; H2 0.26 0.52 2.35; N3 -0.71 -1.17 1.79; H4 -2.16 -0.94 1.46; H5 -0.36 -1.65 2.63; Pt(s) 1.58 -0.24 0.10; Pt(s) -1.00 1.02 0.00; Pt(s) -0.73 -2.19 0.00; Pt(s) -3.21 -0.84 0.10"}}, "run_times": ["a search for a fragment's poses with the learned potential PET-MAD (81 atoms): 159 s on 16 vCPUs (AMD EPYC).", "a search for a step's saddles with the learned potential PET-MAD (81 atoms): 856 s on 16 vCPUs (AMD EPYC).", "rev-vdW-DF2 search for a saddle and its ends in our DFT code, with the learned potential PET-MAD choosing the steps (81 atoms): 1,478 s on 16 vCPUs (AMD EPYC).", "rev-vdW-DF2 relaxation of a slab in our DFT code (76 atoms): 85 s on 16 vCPUs (Intel Xeon).", "rev-vdW-DF2 single point on a slab in our DFT code, with a search for lower electronic states, 3 runs (76 to 81 atoms): 26 to 482 s each on 16 vCPUs (AMD EPYC).", "r²SCAN+rVV10 single point on a slab in our DFT code, with a search for lower electronic states, 2 runs (76 to 81 atoms): 201 to 479 s each on 16 vCPUs (AMD EPYC, Intel Xeon).", "optB88-vdW single point on a slab in our DFT code, with a search for lower electronic states, 2 runs (76 to 81 atoms): 106 to 312 s each on 16 vCPUs (AMD EPYC, Intel Xeon).", "RPBE single point on a slab in our DFT code, with a search for lower electronic states, 2 runs (76 to 81 atoms): 85 to 88 s each on 16 vCPUs (AMD EPYC, Intel Xeon).", "searches for saddles and their ends with a learned potential, and not DFT (81 atoms): 18 s on one shared H100.", "rev-vdW-DF2 force constants of an adsorbate by finite differences in our DFT code (81 atoms): 1,615 s on 16 vCPUs (Intel Xeon)."]}